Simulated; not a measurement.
{"material": "amorphous SiO₂/largely crystalline HfO₂ with an oxide layer of 50% C and 50% Sr", "family": "dipole layers between amorphous silica and largely crystalline hafnia", "design": {"dopant": "C", "codopant": "Sr", "share": 50}, "added_cations_1e14_per_cm2": {"C": 3.63, "Sr": 3.63}, "method": "Learned potentials made this structure. NEP89 quenched the two films, and PET-MAD relaxed them, and then, with every mass set to 25 u, melted the middle of the stack at 5000 K, held it at 3200 K for 4.5 ps, cooled it to 1400 K in 9 ps and then to 100 K, and relaxed it. r²SCAN at 500 eV (PAW, Γ point, dipole correction) then relaxed it for up to 12 steps, towards 0.12 eV/Å. Atoms tagged 0 stayed where the potentials put them, and those tagged 2 moved as one body. The undoped stacks' and crystalline oxides' values were calculated beforehand in the DFT code, with the same PAW files. A threshold shift is the vacuum step of a blank, which is the same stack with a layer of HfO₂, less this stack's. In trials with C alone, no chain of bonds joined the silica to the hafnia in 12 of 16 cells. The shift of such a cell is that of two separate faces with the oxide between them, and not of a bonded gate stack. About half of the carbon was free CO₂.", "check_against_measurements": "This method missed its check: for six elements, differences between mean shifts were 0.32 V off, where 0.25 was allowed and predicting no change gives 0.44. That supports a large change's direction, and not its size. The other quantities are unchecked. No measured shift was compared for C. Measured with Sr alone, in other stacks: the most negative of five caps of unknown dose (Kirsch et al., Applied Physics Letters, 2008), whose shifts were 0.25 to 0.6 V in size (Sivasubramani et al., VLSI Symposium 2007).", "limits": "There is no silicon channel, gate metal or fixed charge, and the layer was put at the interface by hand. The potentials have no explicit long-range electrostatics. PET-MAD's energies favour large dipoles more than r²SCAN's do, so it probably exaggerates differences between layers. The slab's free faces can set its gap. The melt's height is fixed by an assumed volume for each oxide, which the added thickness mostly repeats.", "note": "This is one small glass. Its step scatters from glass to glass by 0.6 to 1.2 V, depending on the layer, so only the mean of many is a prediction. A state's shares are as the DFT code divides it among the atoms, and another division would give other shares.", "zero_of_the_shifts": "The blank only adds HfO₂ to HfO₂, which should shift nothing, yet its vacuum step lies 0.26 ± 0.05 V from that of the stack with no layer, for an unknown cause. So the zero of these shifts is unsure by about that much, and those from the blank were mostly more negative than the measured ones.", "threshold_shift_of_all_cells_V": {"mean": -0.908, "standard_error": 0.102, "cells": 125, "mean_from_the_stack_with_no_layer": -0.639}, "r2SCAN": {"vacuum_step_hafnia_less_silica_eV": -1.08, "slab_gap_eV": 3.958, "highest_filled_state_shares": {"O": 0.94, "Si": 0.0, "Hf": 0.04, "Sr": 0.02, "C": 0.0}, "lowest_empty_state_shares": {"O": 0.4, "Si": 0.0, "Hf": 0.6, "Sr": 0.0, "C": 0.0}, "threshold_shift_V": -0.315, "largest_force_left_eV_per_angstrom": 0.88, "dopants": {"C": {"effective_coordination_number": 2.24, "oxygen_bond_angstrom": 1.191, "share_of_its_oxygens_on_Si": 0.0, "share_of_its_oxygens_on_Hf": 0.22}, "Sr": {"effective_coordination_number": 5.11, "oxygen_bond_angstrom": 2.511, "share_of_its_oxygens_on_Si": 0.28, "share_of_its_oxygens_on_Hf": 0.39}}, "Si_O_Si_bridges": 46, "oxygens_on_one_Si": 4, "O_O_bonds": 0}, "structure_from_the_learned_potentials": {"cell_angstrom": [10.5, 10.5, 30.0], "elements": "O O Si O Si O O O O O Si Si O O O O O O O Si O O Si O O O O O Si O O O O Si O Si O Si O O Si O O O Si O O O Si O Si Si Si Si Si O O O O O O O O O Si Si Si Si O Si O Si O O O Hf O O O O O O O Hf Hf O O O O O Hf Hf O O O O O O Hf Hf O O Hf O Hf O O Hf Hf O Hf Hf O O Hf O Hf O O Hf O O O O O O Hf O Hf O O Hf O O O Hf O Hf Hf O O Hf Hf O O Sr O O O O O C Sr Sr Sr O O C O C C O O O", "tags": "11101100100001111100010011001010101110101001101101000000001100000111111121221212111222211121221111211111122112211222122221212222112211121122211211111111111111111111", "positions_angstrom": [[4.618, 2.398, 12.283], [10.213, 4.773, 9.681], [2.248, 0.522, 9.641], [2.556, 7.418, 8.866], [0.153, 2.107, 11.412], [7.715, 0.806, 13.896], [2.048, 0.667, 8.039], [3.734, 3.728, 6.105], [1.765, 9.505, 9.99], [0.396, 8.59, 7.821], [4.088, 7.032, 8.515], [5.14, 9.681, 6.986], [4.251, 5.845, 7.428], [1.132, 1.431, 10.354], [5.035, 10.313, 12.067], [8.058, 3.958, 12.68], [0.066, 7.449, 10.024], [0.752, 5.854, 11.855], [7.866, 5.01, 7.716], [4.957, 4.532, 6.79], [5.914, 10.472, 8.188], [8.236, 0.001, 9.484], [1.022, 4.642, 8.679], [4.654, 8.32, 7.725], [6.455, 1.501, 10.595], [6.397, 8.84, 10.356], [7.579, 8.41, 8.017], [7.849, 2.363, 8.455], [9.416, 0.738, 14.015], [9.134, 9.117, 5.944], [10.295, 1.289, 12.77], [1.551, 3.405, 7.767], [7.179, 4.241, 10.092], [1.189, 8.236, 9.169], [6.944, 8.827, 13.044], [10.09, 6.073, 10.703], [4.741, 7.698, 12.116], [7.139, 3.821, 8.535], [3.351, 5.341, 11.986], [9.204, 5.132, 5.573], [1.911, 4.77, 11.422], [6.347, 9.361, 5.911], [3.873, 10.435, 6.313], [2.192, 4.773, 9.809], [5.808, 8.921, 11.873], [7.524, 7.031, 5.83], [6.015, 5.436, 12.028], [1.094, 3.402, 11.912], [2.306, 0.413, 6.455], [3.742, 0.942, 10.125], [7.704, 5.474, 6.168], [7.001, 9.549, 9.011], [0.225, 5.644, 5.961], [2.143, 3.384, 6.225], [7.676, 8.526, 6.391], [5.615, 3.677, 8.006], [6.231, 4.824, 5.761], [2.024, 1.841, 5.722], [4.757, 6.444, 9.871], [9.188, 2.194, 10.7], [0.423, 7.21, 5.505], [0.58, 5.734, 7.554], [1.295, 9.807, 5.789], [1.266, 4.502, 5.396], [0.193, 8.676, 6.229], [4.681, 6.195, 11.476], [7.508, 4.904, 11.526], [7.93, 1.55, 9.876], [8.585, 6.132, 11.266], [7.654, 9.634, 14.254], [7.12, 9.269, 15.716], [4.935, 1.256, 11.253], [9.226, 6.888, 22.769], [8.253, 6.937, 17.236], [7.477, 9.64, 24.543], [5.73, 8.352, 24.163], [3.958, 8.656, 19.963], [2.231, 4.368, 22.58], [2.986, 6.418, 18.972], [3.981, 1.958, 24.602], [7.467, 5.38, 21.006], [7.505, 0.126, 20.898], [9.24, 5.159, 18.676], [9.233, 3.109, 24.167], [0.478, 0.524, 23.069], [5.735, 4.36, 22.583], [0.482, 1.958, 24.596], [5.869, 4.972, 18.841], [0.502, 5.678, 20.897], [3.388, 9.075, 14.562], [9.228, 8.352, 24.162], [9.372, 9.855, 20.366], [3.974, 9.642, 24.537], [7.478, 7.2, 24.59], [3.726, 0.447, 21.016], [2.188, 10.061, 12.844], [4.204, 5.594, 20.983], [9.372, 0.858, 19.071], [7.478, 5.769, 23.063], [6.992, 8.533, 17.623], [0.631, 3.138, 20.43], [5.686, 1.859, 19.868], [5.569, 10.095, 20.272], [0.674, 8.36, 17.109], [2.124, 1.853, 20.379], [3.976, 7.202, 24.589], [3.979, 4.397, 24.535], [10.071, 7.245, 18.24], [7.499, 1.594, 18.936], [0.474, 9.643, 24.534], [3.977, 5.771, 23.063], [4.951, 6.844, 19.481], [7.394, 4.671, 15.596], [7.483, 1.956, 24.604], [3.979, 0.524, 23.075], [0.48, 4.399, 24.531], [2.302, 4.95, 20.187], [5.732, 9.61, 22.585], [2.229, 6.89, 22.765], [5.733, 3.106, 24.17], [2.232, 1.638, 22.781], [7.668, 2.947, 17.585], [5.728, 6.884, 22.773], [2.08, 0.345, 19.002], [2.226, 9.614, 22.579], [9.231, 4.363, 22.58], [2.232, 3.11, 24.165], [5.732, 1.635, 22.788], [7.492, 4.95, 17.487], [7.821, 2.994, 20.389], [9.229, 1.638, 22.783], [7.48, 0.521, 23.076], [8.809, 8.838, 18.707], [6.409, 8.229, 19.771], [2.64, 0.939, 16.107], [2.228, 8.354, 24.159], [3.511, 3.264, 20.299], [5.846, 3.815, 20.537], [0.478, 5.773, 23.058], [7.483, 4.396, 24.538], [9.223, 9.613, 22.583], [9.334, 4.35, 20.497], [2.152, 9.376, 20.413], [0.479, 7.203, 24.585], [2.034, 6.55, 14.622], [9.496, 3.887, 14.698], [1.857, 4.022, 18.292], [0.448, 8.39, 19.971], [0.927, 3.813, 16.295], [9.905, 1.511, 15.303], [0.947, 5.802, 17.283], [3.356, 1.824, 15.909], [0.255, 0.252, 17.183], [6.119, 3.215, 13.886], [2.919, 7.513, 16.856], [10.22, 6.453, 14.566], [9.332, 9.585, 14.163], [0.873, 6.504, 14.606], [6.37, 10.397, 18.358], [1.222, 4.519, 17.288], [2.809, 9.568, 13.677], [5.322, 7.397, 17.524], [0.626, 0.333, 21.044], [4.098, 2.684, 15.692]]}, "structure_after_r2SCAN": {"cell_angstrom": [10.5, 10.5, 30.0], "elements": "O O Si O Si O O O O O Si Si O O O O O O O Si O O Si O O O O O Si O O O O Si O Si O Si O O Si O O O Si O O O Si O Si Si Si Si Si O O O O O O O O O Si Si Si Si O Si O Si O O O Hf O O O O O O O Hf Hf O O O O O Hf Hf O O O O O O Hf Hf O O Hf O Hf O O Hf Hf O Hf Hf O O Hf O Hf O O Hf O O O O O O Hf O Hf O O Hf O O O Hf O Hf Hf O O Hf Hf O O Sr O O O O O C Sr Sr Sr O O C O C C O O O", "tags": "11101100100001111100010011001010101110101001101101000000001100000111111121221212111222211121221111211111122112211222122221212222112211121122211211111111111111111111", "positions_angstrom": [[4.621, 2.43, 12.286], [10.194, 4.752, 9.659], [2.249, 0.528, 9.638], [2.556, 7.418, 8.866], [0.164, 2.14, 11.355], [7.554, 1.024, 13.535], [2.048, 0.667, 8.039], [3.734, 3.728, 6.105], [1.756, 9.512, 9.998], [0.396, 8.59, 7.821], [4.088, 7.032, 8.515], [5.14, 9.681, 6.986], [4.251, 5.845, 7.428], [1.128, 1.467, 10.291], [5.041, 10.339, 12.029], [8.033, 3.959, 12.603], [0.077, 7.431, 10.024], [0.661, 5.817, 11.867], [7.866, 5.01, 7.716], [4.957, 4.532, 6.79], [5.914, 10.472, 8.188], [8.225, -0.001, 9.509], [1.022, 4.642, 8.679], [4.654, 8.32, 7.725], [6.435, 1.528, 10.562], [6.36, 8.818, 10.311], [7.579, 8.41, 8.017], [7.849, 2.363, 8.455], [9.206, 1.131, 13.848], [9.134, 9.117, 5.944], [10.306, 1.305, 12.689], [1.551, 3.405, 7.767], [7.125, 4.257, 10.072], [1.189, 8.236, 9.169], [7.028, 8.919, 12.912], [10.046, 6.056, 10.664], [4.751, 7.732, 12.131], [7.139, 3.821, 8.535], [3.303, 5.42, 11.998], [9.204, 5.132, 5.573], [1.891, 4.799, 11.43], [6.347, 9.361, 5.911], [3.873, 10.435, 6.313], [2.172, 4.821, 9.816], [5.808, 8.948, 11.83], [7.524, 7.031, 5.83], [5.983, 5.464, 12.014], [1.124, 3.405, 11.881], [2.306, 0.413, 6.455], [3.737, 0.956, 10.119], [7.704, 5.474, 6.168], [7.001, 9.549, 9.011], [0.225, 5.644, 5.961], [2.143, 3.384, 6.225], [7.676, 8.526, 6.391], [5.615, 3.677, 8.006], [6.231, 4.824, 5.761], [2.024, 1.841, 5.722], [4.742, 6.461, 9.88], [9.184, 2.222, 10.666], [0.423, 7.21, 5.505], [0.58, 5.734, 7.554], [1.295, 9.807, 5.789], [1.266, 4.502, 5.396], [0.193, 8.676, 6.229], [4.658, 6.234, 11.485], [7.449, 4.922, 11.494], [7.92, 1.555, 9.877], [8.539, 6.141, 11.212], [7.534, 9.923, 14.074], [6.828, 9.687, 15.459], [4.931, 1.298, 11.245], [8.935, 7.163, 22.331], [7.878, 7.247, 16.871], [7.186, 9.916, 24.104], [5.438, 8.627, 23.725], [3.615, 8.963, 19.579], [1.94, 4.643, 22.141], [2.523, 6.779, 18.517], [3.689, 2.233, 24.163], [7.22, 5.679, 20.556], [7.199, 0.427, 20.466], [8.972, 5.416, 18.196], [8.942, 3.385, 23.729], [0.187, 0.799, 22.63], [5.443, 4.635, 22.144], [0.191, 2.233, 24.158], [5.528, 5.312, 18.402], [0.161, 5.996, 20.448], [3.533, 9.559, 14.59], [8.936, 8.628, 23.723], [9.053, 10.183, 19.927], [3.683, 9.918, 24.099], [7.187, 7.476, 24.151], [3.425, 0.754, 20.584], [2.371, 10.521, 12.839], [3.858, 5.897, 20.518], [9.026, 1.118, 18.551], [7.187, 6.044, 22.625], [6.619, 8.812, 17.278], [0.408, 3.488, 19.948], [5.378, 2.177, 19.463], [5.25, 10.38, 19.866], [0.312, 8.697, 16.747], [1.867, 2.15, 19.963], [3.684, 7.478, 24.151], [3.687, 4.673, 24.096], [9.717, 7.566, 17.851], [7.141, 1.893, 18.456], [0.183, 9.919, 24.095], [3.686, 6.046, 22.625], [4.516, 7.16, 18.994], [7.275, 5.04, 15.23], [7.191, 2.231, 24.166], [3.688, 0.799, 22.637], [0.189, 4.674, 24.092], [1.929, 5.23, 19.727], [5.441, 9.886, 22.146], [1.938, 7.166, 22.327], [5.442, 3.382, 23.731], [1.94, 1.914, 22.342], [7.145, 3.198, 17.05], [5.437, 7.16, 22.334], [1.79, 0.659, 18.568], [1.935, 9.889, 22.141], [8.94, 4.638, 22.141], [1.94, 3.385, 23.727], [5.44, 1.91, 22.349], [7.205, 5.232, 17.1], [7.524, 3.315, 19.846], [8.938, 1.914, 22.345], [7.189, 0.797, 22.638], [8.416, 9.055, 18.405], [6.01, 8.487, 19.341], [2.325, 1.656, 15.616], [1.936, 8.63, 23.72], [3.214, 3.584, 19.786], [5.505, 4.13, 20.069], [0.186, 6.048, 22.619], [7.192, 4.672, 24.099], [8.931, 9.889, 22.144], [9.003, 4.669, 20.058], [1.823, 9.674, 19.977], [0.188, 7.478, 24.147], [1.189, 8.027, 13.924], [9.499, 4.524, 14.391], [1.48, 4.444, 17.776], [0.114, 8.707, 19.553], [1.206, 4.254, 15.563], [9.519, 2.104, 15.038], [0.522, 6.106, 16.581], [3.032, 2.567, 15.518], [0.065, 0.634, 16.752], [6.184, 3.168, 13.974], [2.492, 7.71, 16.277], [9.513, 7.235, 13.943], [9.191, 10.016, 14.252], [0.085, 7.653, 13.949], [6.015, 10.689, 17.971], [1.07, 4.913, 16.652], [2.976, 10.042, 13.687], [4.888, 7.736, 17.063], [0.327, 0.651, 20.598], [3.855, 3.38, 15.42]]}, "run_times": ["melt and quench of 2 cells with the learned potential PET-MAD, 64 runs (164 atoms): 3,120 to 6,365 s each on 4 vCPUs (AMD EPYC, Intel Xeon).", "r²SCAN relaxation, 126 runs (164 atoms): 110 to 1,113 s each on 16 vCPUs (AMD EPYC, Intel Xeon).", "HSE06 single point, 4 runs (164 atoms): 417 to 576 s each on 16 vCPUs (AMD EPYC)."]}